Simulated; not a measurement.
{"formula": "Zn2TiO4", "space_group": "P4_322", "property": "point defect", "of": {"defect": "interstitial O"}, "method": {"name": "r²SCAN supercell at one k-point, searched from several starting structures in PBEsol, relaxed in VASP, given its energies by single points in our DFT code, corrected for its size, and set against HSE06's band edges", "program": "VASP 6.6.1 for the supercells' structures, with our DFT code for their energies, our DFT code for the band edges and the permittivity, and pydefect 0.10.1 for the correction", "known_error": "This sort of defect wasn't checked systematically, but donors' levels deeper than 0.1 eV were 0.4 eV from measured ones on average, and anion vacancies' 0.6 eV; formation energies were 0.5 eV off for Schottky and Frenkel pairs, nearly all in halides, and a like calculation of neutral oxygen vacancies was 0.8 eV off. All those tests but the oxygen vacancies' had VASP's energies for the supercells, and not our DFT code's. The cells weren't relaxed again in our DFT code, which would usually change the energies only slightly. A capture's relaxation and emission peak are more sensitive to that."}, "notes": ["Charges from +2 to −2 were calculated, in a supercell of 112 atoms whose images lie 11.9 Å apart. There, at one mean-value k-point, away from Γ, VASP relaxed 18 defect structures with PBEsol, and then, with r²SCAN, the best at each charge that the defect held. A relaxation stops, often at its first step in the second functional, once it is predicted to gain under 4 meV more in the first or 8 meV in the second, and that gain is counted. One that runs out of steps may have up to 50 meV left. The size correction (after Kumagai and Oba) uses a static permittivity of 20 to 27 by axis.", "O₂ is taken as no richer than at 1000 K and 1 bar, and all else is at 0 K.", "The remaining notes are on the crystal's structure and ground state.", "The gap in r²SCAN is typically 20 to 30% too narrow, by our tests."], "caution": "Some of these results are doubtful; see the notes after them.", "values": {"host_band_gap_eV": 4.16, "stable_charges": null, "transition_levels": [{"charges": "+2/+1", "above_valence_band_eV": null, "below_conduction_band_eV": null}, {"charges": "+1/0", "above_valence_band_eV": null, "below_conduction_band_eV": null}, {"charges": "0/-1", "above_valence_band_eV": 2.71, "below_conduction_band_eV": 1.45}, {"charges": "-1/-2", "above_valence_band_eV": 2.9, "below_conduction_band_eV": 1.26}], "formation_energy_with_fermi_level_at_valence_band_top_eV": {"+2": null, "+1": null, "0": 2.81, "-1": 5.52, "-2": 8.41}, "formation_energy_with_fermi_level_in_mid_gap_eV": 2.81, "growth_for_these_energies": {"favours_the_defect": "most", "chemical_potentials_from_elements_at_0_K_eV": {"O": -1.1}, "in_equilibrium_with": ["the phases into which the crystal would decompose, in its place", "O₂ gas at 1000 K and 1 bar"]}, "opposite_growth": {"chemical_potentials_from_elements_at_0_K_eV": {"O": -3.27}, "in_equilibrium_with": ["the phases into which the crystal would decompose, in its place", "elemental Zn", "solid ZnO from the Materials Project"], "adds_to_formation_energy_eV": 2.17}, "unpaired_electrons": {"+2": 2, "+1": 1, "0": 0, "-1": 1, "-2": 0}, "capture_of_a_carrier": {"charge_before": -1, "captures": "hole", "zero_phonon_line_eV": 2.71, "relaxation_energy_eV": null, "mean_phonon_energy_meV": null, "huang_rhys_factor": null, "classical_barrier_to_nonradiative_capture_eV": null, "emission_peak_if_radiative_eV": null, "emission_width_at_300_K_eV": null}}, "structure": {"cell": {"a": 5.999, "c": 8.38}, "sites": [["Zn", "4a", 0, 0.2432, 0], ["Zn", "4c", 0.2534, 0.2534, 0.625], ["Ti", "4b", 0.5, 0.2376, 0], ["O", "8d", 0.0244, 0.2646, 0.2503], ["O", "8d", 0.265, 0.4844, 0.0168]], "relaxed_in": "r²SCAN", "starting_structure": "a measured one from the Crystallography Open Database"}, "ground_state": {"method": "r²SCAN", "program": "our DFT code", "energy_above_hull_meV_per_atom": 13, "magnetic_order": "none"}, "notes_on_the_results": {"notes": ["Aligned by the mean electrostatic potential, HSE06's valence-band top lies 0.85 eV below r²SCAN's, and its conduction-band bottom 0.54 eV above r²SCAN's, whose gap is 2.76 eV with the supercell's settings. Unless it is said below, a deep level stays put while those edges move, so its depth changes by that edge's shift.", "The formation energies and levels are from single points in our DFT code with r²SCAN, at the same k-point, on the structures that VASP relaxed: the perfect cell's and the defect's at charges of +2, +1, 0, −1 and −2, and also as the trapped hole distorts it. The elements' energies are our DFT code's too, as the chemical potentials are. The structures, the spins, the orbitals that decide which states count and the relaxation that follows a capture are VASP's. So are r²SCAN's own gap and band edges above, and the energy by which the perfect crystal traps a carrier, which therefore compares only roughly with the energies here.", "At a charge of −2, it has 4 Zn at 1.91 to 2.03 Å, and one O atom has moved 0.9 Å away from it. At a charge of −1, with one unpaired electron and 83% of the atoms' spin on two O, it has 3 Zn at 1.96 to 2.39 Å, 1 Ti at 1.97 Å and 2 O at 2.02 to 2.39 Å, and one O atom has moved 1.0 Å away from it. At a charge of 0, it has 1 O at 1.49 Å. At a charge of +1, with one unpaired electron and 47% of the atoms' spin on three O, it has 1 O at 1.43 Å, and one O atom has moved 0.7 Å away from it. At a charge of +2, with two unpaired electrons and 53% of the atoms' spin on two O, it has 1 O at 1.30 Å.", "These energies put the crystal 13 meV per atom above its competing phases of other formulas, which is within the functional's error, so it is taken as level with them, which narrows the chemical potentials' range or fixes them. From its element at 0 K, whatever else that would form, it costs 1.10 eV less.", "At a charge of −1 the defect can capture a hole from the valence-band top, which frees 2.71 eV. The energy that the atoms then give to phonons is uncertain, since before they move the captured carrier may lie partly in a band, so it isn't given, and nor is what follows from it. Any error in HSE06's gap passes into these energies. The hole is taken from its band's edge, though by this method it first traps itself in this crystal, by 0.47 eV, which would lower the zero-phonon line by as much.", "This method gives each carrier all of its band edge's move from r²SCAN to HSE06, or none of it, though a carrier may really take a part. Carriers that several atoms near the defect share are given none, which may leave the calculated state too low at a charge of +2 and +1. So the energy at a charge of +2 or +1 turns on that, and isn't settled. That leaves the list of stable charges and the levels (+2/+1) and (+1/0) unsettled.", "These numbers aren't settled, and are only for information. The charges that came out stable are +2, +1, 0, −1 and −2. With the Fermi level at the valence-band top, the formation energy came out at 0.90 eV at a charge of +2 and 1.79 eV at +1. Counted from the valence-band top, the runs put the level (+2/+1) at 0.89 eV and the level (+1/0) at 1.02 eV.", "The charge −1 is stable by only 0.09 eV, which is within this method's error, so it may not be stable at all. Each charge's spin was chosen at a k-point that splits degenerate levels, and in PBEsol unless another came close there, so a higher one may be the true one. Only its likeliest places were calculated, so a lower one may have been missed. Only the nearest neighbours are listed, so longer bonds may be left out. In such a compound of Ti, HSE06's gap may be too wide as well as too narrow, and the levels' depths err with it. The edges' error also passes into the formation energies of charged states, and of those with a shallow or localised carrier."]}, "run_times": {"this_property": ["Our DFT code, r²SCAN single point, 8 runs: from 11 s (28 atoms, 36 k-points) to 2.0 min (112 atoms, 1 k-point) on 4 vCPUs, summing to 8.7 min.", "Our DFT code, HSE06 single point with band energies (28 atoms, 32 k-points, bands at 3 k-points): 2.1 min on 16 vCPUs (AMD EPYC).", "Our DFT code, r²SCAN single point with band energies, 2 runs (28 atoms, 64 k-points): 30 s (bands at 4 k-points) and 40 s (bands at 14 k-points) on 4 vCPUs.", "Our DFT code, r²SCAN DFPT Γ-point phonons, permittivity and Born charges with their ground state (28 atoms, 64 k-points, further k-points of its own for the field's response): 11 min on 4 vCPUs (Intel Xeon Platinum 8259CL).", "pydefect, finite-size charge corrections, 25 runs: 2 to 4 s each on 4 vCPUs, summing to 61 s.", "Its runs, timed or not, include those on the perfect crystal, and any on an element, but not those behind its hull of competing phases."]}}